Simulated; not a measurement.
{"formula": "Mg2ZrS4", "space_group": "Cmcm", "property": "Bader charges", "method": {"name": "r²SCAN, with Bader's analysis of the density", "program": "our DFT code", "known_error": "In our tests on over 100 crystals, our DFT code's and VASP's mean charges of an element differed by 0.01 e in the median, and by about 0.3 e at most, in perchlorates, where our DFT code's match a calculation with all the electrons."}, "notes": ["Sites are numbered by element in the order of the structure's list, and are given only where an element's atoms differ by 0.05 e or more.", "A Bader charge is not an oxidation state: in a salt it's usually smaller, and in an alloy it also counts how the atoms share the space.", "Our own script averages the atoms' charges, and gives any maximum of the density on a bond between two like atoms of a non-metal or metalloid to those atoms."], "values": {"mean_charges_e": {"Mg": 1.7, "Zr": 2.19, "S": -1.4}, "charges_of_unlike_sites_e": {"S1": -1.55, "S2": -1.3, "S3": -1.38}, "mean_basin_volumes_Å3": {"Mg": 5.5, "Zr": 13.1, "S": 26.9}}, "structure": {"cell": {"a": 3.554, "b": 12.147, "c": 12.218}, "sites": [["Mg", "8f", 0, 0.3749, 0.0656], ["Zr", "4c", 0, 0.1226, 0.25], ["S", "4a", 0, 0, 0], ["S", "4c", 0, 0.4695, 0.25], ["S", "8f", 0, 0.2796, 0.6214]], "relaxed_in": "r²SCAN", "starting_structure": "a calculated one from the Alexandria database"}, "ground_state": {"method": "r²SCAN", "program": "our DFT code", "energy_above_hull_meV_per_atom": 67, "magnetic_order": "none"}, "notes_on_the_results": {"notes": ["The remaining notes are on the crystal's structure and ground state.", "At its size, the gap in r²SCAN is typically 20 to 40% too narrow, by our tests, and can be under half the real one."]}, "run_times": {"this_property": ["Our DFT code, r²SCAN single point with Bader charges (14 atoms, 225 k-points): 21 s on 4 vCPUs (AMD EPYC)."]}}